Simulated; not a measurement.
{"material": "amorphous Zn₀.₉Hf₀.₁O₀.₈N₀.₂ on Ge", "family": "amorphous insulators on silicon, germanium and other cubic channels", "design": {"channel": "Ge", "host": "Zn", "guest": "Hf", "share": 0.1, "nitrogen": 0.2}, "what": "one periodic stack of amorphous Zn₀.₉Hf₀.₁O₀.₈N₀.₂ and Ge(001), with two interfaces", "formula": "Hf9Zn76Ge88N20O80", "method": "A stack is periodic, with two abrupt interfaces on Ge(001), and has no native oxide, interlayer, hydrogen or fixed charge. The insulator has just enough extra anions to take the electrons of the faces' cut bonds. The insulator was melted and quenched between the faces by the learned potential PET-MAD, with every mass set to 25 u, under restraints that keep the channel whole, its back bonds free of anions, the anions apart and the film unpolarised. Then r²SCAN relaxed it for up to about eight steps at one k-point, with the channel's inner planes held, and lined up the two sides by the potentials at their atoms. The insulator's edges are medians over 6 cells of the glass alone, which PET-MAD quenched and r²SCAN relaxed. They are from PBE0 with 1/ε∞ of exact exchange, in one snapshot of PET-MAD's zero-point and 300 K vibrations. The channel's edges are HSE06's at r²SCAN's lattice, with the valence edge raised as spin–orbit coupling raises r²SCAN's. The code is our DFT code, but for the channel's lattice and spin–orbit shift and the glass's ε∞, which are VASP's.", "check_against_measurements": {"summary": "This method failed its check, against internal photoemission from one group on 12 channels and photoemission from seven groups on silicon. Between channels, a change in the insulator's conduction edge over the channel's valence edge was 0.68 eV off (root mean square), where 0.5 was allowed and predicting no change gives 0.70. A change of insulator was 0.69 eV off for electrons, against 0.64, and 0.87 for holes, against 0.92. Without silica, both were about twice as far off as predicting no change. Against internal photoemission, the conduction edges of insulators other than silica lay 0.5 eV too low on silicon, on average, and 0.5 eV too high on germanium. Barriers for holes were 0.7 eV too high on average, and Al₂O₃'s and HfO₂'s on silicon 0.9 to 2.3 eV too high. Nine of the alloy channels weren't compared, SiGe among them. The channel's gap, which the barrier for electrons subtracts, is unchecked, as are the density, the permittivity and the bonds.", "properties": {}}, "caveats": ["The potential feels no long-range field, and it sets where the ions near the interface end up, and so the interface's dipole. Melting eight pairs again in r²SCAN moved their mean barriers by up to 0.7 eV, and the standard errors leave that out.", "A stack has a gap if r²SCAN gives it over 0.3 eV at its one k-point. The others are averaged in, and the mean is unsound if they are the majority.", "By our own rule, a cell is partly crystallised if its cations' strongest Bragg peak is over half a perfect crystal's. Glassy ones have 0.15 to 0.4 of it, and some lie between.", "The hybrid's gaps of these glasses can miss those of real films by about 2 eV either way. Silica's is 9.9 eV against a measured 8.9 (Afanas'ev and Stesmans, 2000)."], "this_stack": {"electron_barrier_ev": 0.878, "hole_barrier_ev": 1.031, "r2scan_gap_at_one_k_point_ev": 0.032}, "mean_of_all_stacks": {"electron_barrier_ev": 0.204, "hole_barrier_ev": 1.706, "percent_with_a_gap": 60.0}, "partly_crystallised": false, "strongest_bragg_peak_of_the_cations": 0.215, "mean_atom_of_the_channel_faces": {"bonds_to_insulator_anions": 1.938, "bonds_to_insulator_cations": 0.25, "bonds_along_the_face": 0.0, "share_with_under_four_bonds": 0.0}, "largest_force_left_ev_angstrom": 0.093, "quench_ps": 15.3, "structure_from_learned_potential": {"lattice_angstrom": [[11.361, 0.0, 0.0], [0.0, 11.361, 0.0], [0.0, 0.0, 35.303]], "sites_fractional": [["Ge", 0.0117, 0.0244, 0.4022], ["Ge", 0.2374, 0.2276, 0.4024], ["Ge", 0.9925, 0.48, 0.4049], ["Ge", 0.2764, 0.7601, 0.4063], ["Ge", 0.4748, 0.9772, 0.4021], ["Ge", 0.7703, 0.2757, 0.3991], ["Ge", 0.525, 0.5277, 0.404], ["Ge", 0.7468, 0.7424, 0.4066], ["Ge", 0.1318, 0.375, 0.3635], ["Ge", 0.374, 0.1195, 0.3613], ["Ge", 0.1256, 0.8711, 0.3672], ["Ge", 0.382, 0.6297, 0.3629], ["Ge", 0.6242, 0.3821, 0.3623], ["Ge", 0.8767, 0.1295, 0.3607], ["Ge", 0.6297, 0.8759, 0.3652], ["Ge", 0.8802, 0.6264, 0.3649], ["Ge", 0.0038, 0.2543, 0.3217], ["Ge", 0.2457, 0.9951, 0.3228], ["Ge", 0.0027, 0.7505, 0.3242], ["Ge", 0.2539, 0.5028, 0.3235], ["Ge", 0.5005, 0.2507, 0.3232], ["Ge", 0.7496, 0.0014, 0.3231], ["Ge", 0.5052, 0.7538, 0.3225], ["Ge", 0.7533, 0.5043, 0.3226], ["Ge", 0.125, 0.125, 0.2816], ["Ge", 0.375, 0.375, 0.2816], ["Ge", 0.125, 0.625, 0.2816], ["Ge", 0.375, 0.875, 0.2816], ["Ge", 0.625, 0.125, 0.2816], ["Ge", 0.875, 0.375, 0.2816], ["Ge", 0.625, 0.625, 0.2816], ["Ge", 0.875, 0.875, 0.2816], ["Ge", 0.0, 0.0, 0.2414], ["Ge", 0.25, 0.25, 0.2414], ["Ge", 0.0, 0.5, 0.2414], ["Ge", 0.25, 0.75, 0.2414], ["Ge", 0.5, 0.0, 0.2414], ["Ge", 0.75, 0.25, 0.2414], ["Ge", 0.5, 0.5, 0.2414], ["Ge", 0.75, 0.75, 0.2414], ["Ge", 0.125, 0.375, 0.2011], ["Ge", 0.375, 0.125, 0.2011], ["Ge", 0.125, 0.875, 0.2011], ["Ge", 0.375, 0.625, 0.2011], ["Ge", 0.625, 0.375, 0.2011], ["Ge", 0.875, 0.125, 0.2011], ["Ge", 0.625, 0.875, 0.2011], ["Ge", 0.875, 0.625, 0.2011], ["Ge", 0.0, 0.25, 0.1609], ["Ge", 0.25, 0.0, 0.1609], ["Ge", 0.0, 0.75, 0.1609], ["Ge", 0.25, 0.5, 0.1609], ["Ge", 0.5, 0.25, 0.1609], ["Ge", 0.75, 0.0, 0.1609], ["Ge", 0.5, 0.75, 0.1609], ["Ge", 0.75, 0.5, 0.1609], ["Ge", 0.125, 0.125, 0.1207], ["Ge", 0.375, 0.375, 0.1207], ["Ge", 0.125, 0.625, 0.1207], ["Ge", 0.375, 0.875, 0.1207], ["Ge", 0.625, 0.125, 0.1207], ["Ge", 0.875, 0.375, 0.1207], ["Ge", 0.625, 0.625, 0.1207], ["Ge", 0.875, 0.875, 0.1207], ["Ge", 0.0045, 0.9971, 0.0781], ["Ge", 0.2443, 0.2544, 0.0793], ["Ge", 0.0029, 0.5027, 0.0795], ["Ge", 0.2469, 0.7502, 0.0785], ["Ge", 0.4987, 0.0058, 0.0816], ["Ge", 0.7507, 0.2456, 0.0795], ["Ge", 0.504, 0.498, 0.0797], ["Ge", 0.7456, 0.7517, 0.0816], ["Ge", 0.1287, 0.386, 0.0366], ["Ge", 0.367, 0.1221, 0.0416], ["Ge", 0.1126, 0.8607, 0.0341], ["Ge", 0.3841, 0.63, 0.0409], ["Ge", 0.6205, 0.3644, 0.0388], ["Ge", 0.8831, 0.1283, 0.0391], ["Ge", 0.6294, 0.8864, 0.0434], ["Ge", 0.8665, 0.6251, 0.0422], ["Ge", 0.9773, 0.2826, 0.9979], ["Ge", 0.2661, 0.9755, 0.0006], ["Ge", 0.9494, 0.7594, 0.9931], ["Ge", 0.2765, 0.502, 0.9971], ["Ge", 0.466, 0.2629, 0.9982], ["Ge", 0.7688, 0.9875, 0.0013], ["Ge", 0.4842, 0.7878, 0.0037], ["Ge", 0.7619, 0.4805, 0.0033], ["N", 0.254, 0.5873, 0.9539], ["N", 0.7601, 0.466, 0.4949], ["Zn", 0.6585, 0.0899, 0.679], ["N", 0.7948, 0.7607, 0.4545], ["O", 0.5356, 0.1719, 0.7506], ["Zn", 0.361, 0.7744, 0.7328], ["N", 0.6118, 0.5762, 0.579], ["Zn", 0.7679, 0.6121, 0.4723], ["O", 0.8372, 0.7442, 0.6284], ["Zn", 0.6312, 0.3727, 0.4776], ["O", 0.4824, 0.4967, 0.452], ["Zn", 0.5934, 0.4463, 0.7827], ["O", 0.9254, 0.2591, 0.8452], ["N", 0.8708, 0.3889, 0.9804], ["Zn", 0.8679, 0.8817, 0.4808], ["Zn", 0.562, 0.0763, 0.8498], ["Zn", 0.287, 0.4358, 0.8122], ["Zn", 0.7232, 0.6685, 0.8288], ["Zn", 0.3712, 0.5456, 0.9174], ["N", 0.704, 0.0636, 0.819], ["O", 0.2633, 0.682, 0.4495], ["Zn", 0.7769, 0.8834, 0.6064], ["O", 0.1061, 0.4193, 0.5684], ["O", 0.1984, 0.7816, 0.7268], ["O", 0.8295, 0.7904, 0.8051], ["O", 0.0763, 0.6744, 0.5153], ["N", 0.4424, 0.8641, 0.7783], ["O", 0.6916, 0.6468, 0.9109], ["Zn", 0.4582, 0.2838, 0.9056], ["O", 0.639, 0.8687, 0.57], ["Zn", 0.2786, 0.4409, 0.5649], ["Zn", 0.6578, 0.0971, 0.4634], ["Zn", 0.2161, 0.5939, 0.642], ["Zn", 0.8593, 0.6915, 0.9036], ["O", 0.5099, 0.0478, 0.4459], ["Zn", 0.9254, 0.3846, 0.9282], ["N", 0.7585, 0.721, 0.7163], ["Zn", 0.3976, 0.6313, 0.4847], ["Hf", 0.9251, 0.444, 0.6135], ["O", 0.4909, 0.4057, 0.7], ["O", 0.1925, 0.304, 0.8309], ["O", 0.3765, 0.3854, 0.983], ["O", 0.2948, 0.5221, 0.8604], ["Zn", 0.4893, 0.1941, 0.6162], ["Zn", 0.2656, 0.0588, 0.5694], ["O", 0.3267, 0.0728, 0.7487], ["N", 0.8035, 0.4827, 0.6527], ["O", 0.5883, 0.5895, 0.6626], ["Zn", 0.2536, 0.6961, 0.8561], ["Zn", 0.6964, 0.0082, 0.546], ["N", 0.9929, 0.2508, 0.5027], ["Zn", 0.6674, 0.4769, 0.8986], ["Zn", 0.0454, 0.2603, 0.5566], ["O", 0.1969, 0.0322, 0.6778], ["Zn", 0.8501, 0.8083, 0.7509], ["O", 0.2441, 0.8851, 0.551], ["O", 0.4263, 0.3915, 0.7814], ["Zn", 0.9244, 0.4413, 0.8528], ["Hf", 0.483, 0.9893, 0.7379], ["Hf", 0.1875, 0.1567, 0.722], ["N", 0.8652, 0.885, 0.9757], ["O", 0.9692, 0.9993, 0.8299], ["O", 0.0473, 0.4689, 0.8974], ["Zn", 0.3896, 0.1406, 0.4726], ["O", 0.2282, 0.5247, 0.7702], ["Zn", 0.3039, 0.7641, 0.9375], ["N", 0.2788, 0.2578, 0.452], ["Zn", 0.9727, 0.7094, 0.8325], ["O", 0.0486, 0.533, 0.6407], ["Zn", 0.1669, 0.8587, 0.6809], ["O", 0.0608, 0.0389, 0.9055], ["Zn", 0.6112, 0.631, 0.7175], ["O", 0.2624, 0.0628, 0.9589], ["O", 0.2822, 0.2529, 0.9007], ["O", 0.6443, 0.6219, 0.4166], ["O", 0.8683, 0.1598, 0.7505], ["Zn", 0.5149, 0.4383, 0.5895], ["Hf", 0.3492, 0.4773, 0.7289], ["N", 0.3749, 0.8747, 0.9767], ["Zn", 0.4667, 0.6312, 0.6286], ["Zn", 0.4846, 0.2053, 0.5414], ["O", 0.675, 0.0625, 0.9713], ["Zn", 0.1182, 0.8082, 0.7719], ["O", 0.1681, 0.7725, 0.9036], ["O", 0.966, 0.4344, 0.7969], ["O", 0.4306, 0.892, 0.6945], ["Zn", 0.7449, 0.2569, 0.8488], ["O", 0.3803, 0.0677, 0.5228], ["Zn", 0.7207, 0.6112, 0.6226], ["Zn", 0.8435, 0.5826, 0.6973], ["Zn", 0.0705, 0.5152, 0.762], ["Zn", 0.2664, 0.1605, 0.8525], ["O", 0.7062, 0.244, 0.4436], ["O", 0.5021, 0.4527, 0.8999], ["O", 0.0969, 0.1616, 0.7685], ["O", 0.7637, 0.0307, 0.4972], ["N", 0.1164, 0.1253, 0.5852], ["Zn", 0.1876, 0.3875, 0.8816], ["Hf", 0.7049, 0.1471, 0.7694], ["Zn", 0.9893, 0.0288, 0.5688], ["O", 0.3715, 0.8763, 0.4222], ["Zn", 0.0355, 0.555, 0.5472], ["O", 0.8313, 0.0297, 0.5854], ["O", 0.8072, 0.0431, 0.894], ["N", 0.4132, 0.7133, 0.8886], ["Zn", 0.4718, 0.5714, 0.8545], ["Zn", 0.67, 0.1084, 0.9205], ["O", 0.6147, 0.1433, 0.5718], ["O", 0.2915, 0.2948, 0.724], ["O", 0.2327, 0.5076, 0.6894], ["O", 0.9626, 0.4873, 0.7223], ["Zn", 0.9023, 0.3798, 0.4814], ["Zn", 0.9028, 0.2235, 0.7004], ["N", 0.1577, 0.7617, 0.6361], ["O", 0.6623, 0.8198, 0.8584], ["O", 0.2289, 0.9957, 0.8462], ["O", 0.9895, 0.8974, 0.7487], ["O", 0.9613, 0.6681, 0.9517], ["Zn", 0.5486, 0.7222, 0.5582], ["O", 0.9794, 0.9408, 0.5204], ["O", 0.5659, 0.7448, 0.9624], ["Zn", 0.7093, 0.8393, 0.6843], ["Zn", 0.1592, 0.5788, 0.4788], ["Hf", 0.804, 0.9276, 0.8443], ["Zn", 0.3687, 0.3837, 0.4764], ["Zn", 0.3461, 0.9588, 0.8105], ["Hf", 0.0923, 0.8973, 0.8672], ["O", 0.7083, 0.317, 0.7946], ["O", 0.9384, 0.0002, 0.4449], ["O", 0.664, 0.0011, 0.7296], ["Zn", 0.083, 0.42, 0.6852], ["Zn", 0.7607, 0.1943, 0.5916], ["O", 0.3973, 0.0427, 0.6072], ["O", 0.4504, 0.6279, 0.736], ["O", 0.4159, 0.1203, 0.8265], ["Zn", 0.8325, 0.4144, 0.7631], ["O", 0.5921, 0.3288, 0.6267], ["Zn", 0.4072, 0.2224, 0.7837], ["Zn", 0.3586, 0.0092, 0.6602], ["O", 0.7961, 0.3836, 0.8905], ["O", 0.863, 0.6007, 0.8534], ["Zn", 0.9986, 0.7196, 0.6309], ["Zn", 0.9266, 0.1014, 0.491], ["O", 0.8824, 0.3712, 0.4187], ["Zn", 0.9755, 0.0421, 0.7757], ["Hf", 0.5625, 0.7961, 0.9033], ["Zn", 0.7262, 0.5205, 0.5446], ["O", 0.6648, 0.9473, 0.6475], ["O", 0.2959, 0.5026, 0.508], ["N", 0.924, 0.8313, 0.8817], ["Zn", 0.9537, 0.1261, 0.8737], ["N", 0.1293, 0.7651, 0.8234], ["O", 0.8975, 0.2811, 0.5945], ["Zn", 0.3912, 0.8995, 0.5196], ["O", 0.0312, 0.2504, 0.9515], ["O", 0.882, 0.5466, 0.5707], ["O", 0.6039, 0.2138, 0.8823], ["Zn", 0.5104, 0.7225, 0.792], ["O", 0.5038, 0.2741, 0.4917], ["N", 0.5814, 0.5901, 0.814], ["Zn", 0.4506, 0.2465, 0.7064], ["O", 0.487, 0.1264, 0.672], ["O", 0.4863, 0.1952, 0.9535], ["O", 0.436, 0.7803, 0.6046], ["O", 0.3383, 0.5411, 0.6067], ["Zn", 0.4296, 0.0291, 0.9436], ["N", 0.0595, 0.2472, 0.6824], ["O", 0.4042, 0.3165, 0.5743], ["Zn", 0.2691, 0.8024, 0.5984], ["Zn", 0.1291, 0.2471, 0.4746], ["Zn", 0.9096, 0.9393, 0.9259], ["Zn", 0.674, 0.6177, 0.9642], ["Zn", 0.0425, 0.2762, 0.8046], ["Zn", 0.1034, 0.6105, 0.9267], ["Zn", 0.528, 0.9251, 0.61], ["Hf", 0.6549, 0.3999, 0.6748], ["O", 0.7366, 0.2395, 0.6875], ["Zn", 0.1046, 0.8316, 0.5267], ["O", 0.4642, 0.7562, 0.512], ["O", 0.5287, 0.9725, 0.9034], ["O", 0.698, 0.4703, 0.733], ["O", 0.0372, 0.4912, 0.4531], ["Zn", 0.0963, 0.1662, 0.6367], ["O", 0.1167, 0.1332, 0.4178], ["Zn", 0.1598, 0.1607, 0.9306]]}, "structure_after_r2scan": {"lattice_angstrom": [[11.361, 0.0, 0.0], [0.0, 11.361, 0.0], [0.0, 0.0, 35.303]], "sites_fractional": [["Ge", 0.0105, 0.0219, 0.4017], ["Ge", 0.2342, 0.2271, 0.4014], ["Ge", 0.9889, 0.4765, 0.4043], ["Ge", 0.2744, 0.7613, 0.4046], ["Ge", 0.4741, 0.9789, 0.4004], ["Ge", 0.7674, 0.2728, 0.3989], ["Ge", 0.5231, 0.5286, 0.4031], ["Ge", 0.7465, 0.7403, 0.4056], ["Ge", 0.1297, 0.3746, 0.3625], ["Ge", 0.3718, 0.1211, 0.3602], ["Ge", 0.1231, 0.8704, 0.3662], ["Ge", 0.3804, 0.6294, 0.3618], ["Ge", 0.6221, 0.3804, 0.3622], ["Ge", 0.875, 0.1276, 0.3605], ["Ge", 0.6298, 0.8756, 0.3646], ["Ge", 0.8788, 0.625, 0.364], ["Ge", 0.0022, 0.253, 0.3216], ["Ge", 0.2446, 0.9944, 0.3225], ["Ge", 0.0014, 0.749, 0.3233], ["Ge", 0.2528, 0.502, 0.3227], ["Ge", 0.4999, 0.2503, 0.3225], ["Ge", 0.7492, 0.0007, 0.3223], ["Ge", 0.5049, 0.7534, 0.3222], ["Ge", 0.7519, 0.5026, 0.3225], ["Ge", 0.125, 0.125, 0.2816], ["Ge", 0.375, 0.375, 0.2816], ["Ge", 0.125, 0.625, 0.2816], ["Ge", 0.375, 0.875, 0.2816], ["Ge", 0.625, 0.125, 0.2816], ["Ge", 0.875, 0.375, 0.2816], ["Ge", 0.625, 0.625, 0.2816], ["Ge", 0.875, 0.875, 0.2816], ["Ge", 0.0, 0.0, 0.2414], ["Ge", 0.25, 0.25, 0.2414], ["Ge", 0.0, 0.5, 0.2414], ["Ge", 0.25, 0.75, 0.2414], ["Ge", 0.5, 0.0, 0.2414], ["Ge", 0.75, 0.25, 0.2414], ["Ge", 0.5, 0.5, 0.2414], ["Ge", 0.75, 0.75, 0.2414], ["Ge", 0.125, 0.375, 0.2011], ["Ge", 0.375, 0.125, 0.2011], ["Ge", 0.125, 0.875, 0.2011], ["Ge", 0.375, 0.625, 0.2011], ["Ge", 0.625, 0.375, 0.2011], ["Ge", 0.875, 0.125, 0.2011], ["Ge", 0.625, 0.875, 0.2011], ["Ge", 0.875, 0.625, 0.2011], ["Ge", 0.0, 0.25, 0.1609], ["Ge", 0.25, 0.0, 0.1609], ["Ge", 0.0, 0.75, 0.1609], ["Ge", 0.25, 0.5, 0.1609], ["Ge", 0.5, 0.25, 0.1609], ["Ge", 0.75, 0.0, 0.1609], ["Ge", 0.5, 0.75, 0.1609], ["Ge", 0.75, 0.5, 0.1609], ["Ge", 0.125, 0.125, 0.1207], ["Ge", 0.375, 0.375, 0.1207], ["Ge", 0.125, 0.625, 0.1207], ["Ge", 0.375, 0.875, 0.1207], ["Ge", 0.625, 0.125, 0.1207], ["Ge", 0.875, 0.375, 0.1207], ["Ge", 0.625, 0.625, 0.1207], ["Ge", 0.875, 0.875, 0.1207], ["Ge", 0.0043, 0.9956, 0.079], ["Ge", 0.2444, 0.2535, 0.0797], ["Ge", 0.0022, 0.5028, 0.0796], ["Ge", 0.2468, 0.7487, 0.0789], ["Ge", 0.4989, 0.0052, 0.0815], ["Ge", 0.7507, 0.2446, 0.08], ["Ge", 0.5045, 0.4956, 0.08], ["Ge", 0.7446, 0.753, 0.0812], ["Ge", 0.1268, 0.3833, 0.0367], ["Ge", 0.3638, 0.1184, 0.0417], ["Ge", 0.107, 0.8553, 0.0348], ["Ge", 0.3817, 0.6256, 0.0413], ["Ge", 0.6193, 0.3595, 0.0388], ["Ge", 0.8821, 0.1251, 0.0399], ["Ge", 0.6268, 0.8862, 0.0416], ["Ge", 0.8618, 0.6204, 0.0424], ["Ge", 0.9747, 0.2788, 0.9987], ["Ge", 0.2592, 0.9699, 0.0021], ["Ge", 0.9416, 0.7537, 0.9928], ["Ge", 0.2748, 0.4976, 0.9973], ["Ge", 0.4628, 0.2576, 0.9981], ["Ge", 0.7691, 0.9897, 0.0001], ["Ge", 0.4788, 0.7823, 0.0039], ["Ge", 0.7579, 0.4762, 0.003], ["N", 0.2492, 0.5808, 0.954], ["N", 0.7584, 0.4599, 0.4933], ["Zn", 0.649, 0.0898, 0.677], ["N", 0.8005, 0.7535, 0.4528], ["O", 0.5309, 0.1642, 0.7493], ["Zn", 0.356, 0.7666, 0.7311], ["N", 0.6121, 0.5739, 0.5771], ["Zn", 0.7659, 0.6055, 0.4706], ["O", 0.8288, 0.7464, 0.6246], ["Zn", 0.629, 0.3653, 0.4784], ["O", 0.4774, 0.4997, 0.4502], ["Zn", 0.5874, 0.4343, 0.782], ["O", 0.92, 0.2518, 0.8444], ["N", 0.8717, 0.388, 0.9811], ["Zn", 0.8659, 0.8751, 0.4816], ["Zn", 0.561, 0.089, 0.8408], ["Zn", 0.2819, 0.4273, 0.8113], ["Zn", 0.7162, 0.6572, 0.8288], ["Zn", 0.366, 0.5377, 0.9173], ["N", 0.7005, 0.0499, 0.8137], ["O", 0.2585, 0.6866, 0.4477], ["Zn", 0.7659, 0.8887, 0.606], ["O", 0.11, 0.4147, 0.5627], ["O", 0.1939, 0.7726, 0.7249], ["O", 0.824, 0.7767, 0.8037], ["O", 0.0679, 0.6762, 0.5134], ["N", 0.4349, 0.8528, 0.7782], ["O", 0.6852, 0.6397, 0.9104], ["Zn", 0.452, 0.2735, 0.9053], ["O", 0.6339, 0.8709, 0.5676], ["Zn", 0.2779, 0.4469, 0.5653], ["Zn", 0.6586, 0.0887, 0.4627], ["Zn", 0.1955, 0.5963, 0.6447], ["Zn", 0.8538, 0.6805, 0.9032], ["O", 0.5092, 0.05, 0.4436], ["Zn", 0.9205, 0.3757, 0.9279], ["N", 0.75, 0.7179, 0.7137], ["Zn", 0.3933, 0.6356, 0.4848], ["Hf", 0.9171, 0.4421, 0.6119], ["O", 0.4852, 0.3987, 0.6966], ["O", 0.1864, 0.2954, 0.8302], ["O", 0.376, 0.382, 0.9834], ["O", 0.2883, 0.5122, 0.8601], ["Zn", 0.4857, 0.1902, 0.6143], ["Zn", 0.256, 0.0437, 0.5706], ["O", 0.3231, 0.0674, 0.7468], ["N", 0.7966, 0.4826, 0.6515], ["O", 0.5791, 0.5795, 0.6601], ["Zn", 0.2484, 0.6878, 0.8563], ["Zn", 0.6915, 0.0132, 0.545], ["N", 0.9921, 0.2444, 0.5015], ["Zn", 0.6595, 0.4694, 0.8988], ["Zn", 0.0421, 0.2577, 0.5564], ["O", 0.195, 0.0265, 0.6769], ["Zn", 0.8448, 0.7979, 0.7494], ["O", 0.2446, 0.8738, 0.5512], ["O", 0.42, 0.381, 0.7797], ["Zn", 0.9229, 0.433, 0.8522], ["Hf", 0.4774, 0.9805, 0.7391], ["Hf", 0.1814, 0.15, 0.7208], ["N", 0.8604, 0.8808, 0.9751], ["O", 0.9639, 0.9872, 0.8288], ["O", 0.0425, 0.4604, 0.8974], ["Zn", 0.3882, 0.1414, 0.471], ["O", 0.225, 0.5183, 0.7693], ["Zn", 0.2976, 0.7571, 0.9378], ["N", 0.2768, 0.2587, 0.4504], ["Zn", 0.9658, 0.7012, 0.8317], ["O", 0.0511, 0.5054, 0.6385], ["Zn", 0.1597, 0.8559, 0.68], ["O", 0.0498, 0.0312, 0.9047], ["Zn", 0.6059, 0.625, 0.7151], ["O", 0.2514, 0.055, 0.9599], ["O", 0.2753, 0.2421, 0.9005], ["O", 0.6444, 0.6202, 0.4151], ["O", 0.8663, 0.1421, 0.7482], ["Zn", 0.5358, 0.427, 0.5861], ["Hf", 0.3451, 0.4706, 0.7279], ["N", 0.3658, 0.8677, 0.9784], ["Zn", 0.457, 0.6173, 0.626], ["Zn", 0.4683, 0.2038, 0.5406], ["O", 0.6981, 0.0843, 0.9698], ["Zn", 0.1148, 0.7954, 0.7708], ["O", 0.1604, 0.7645, 0.904], ["O", 0.962, 0.4272, 0.7957], ["O", 0.4281, 0.8887, 0.6944], ["Zn", 0.7409, 0.2599, 0.8492], ["O", 0.3707, 0.0667, 0.5206], ["Zn", 0.7139, 0.6128, 0.6225], ["Zn", 0.841, 0.5831, 0.6951], ["Zn", 0.0663, 0.5129, 0.7612], ["Zn", 0.2594, 0.1521, 0.8519], ["O", 0.7029, 0.2381, 0.4428], ["O", 0.4952, 0.442, 0.9], ["O", 0.0935, 0.1518, 0.768], ["O", 0.7641, 0.0238, 0.4959], ["N", 0.111, 0.1202, 0.5846], ["Zn", 0.1822, 0.3781, 0.881], ["Hf", 0.7031, 0.1437, 0.7663], ["Zn", 0.9766, 0.0306, 0.5703], ["O", 0.37, 0.8779, 0.4189], ["Zn", 0.0374, 0.5531, 0.5458], ["O", 0.8189, 0.0376, 0.5858], ["O", 0.7978, 0.0289, 0.8908], ["N", 0.4054, 0.7041, 0.8886], ["Zn", 0.4637, 0.5619, 0.8538], ["Zn", 0.6575, 0.089, 0.9178], ["O", 0.6061, 0.1475, 0.567], ["O", 0.2844, 0.2892, 0.7227], ["O", 0.2286, 0.5023, 0.6887], ["O", 0.9583, 0.488, 0.7214], ["Zn", 0.9, 0.3725, 0.4824], ["Zn", 0.899, 0.2127, 0.6994], ["N", 0.1454, 0.7626, 0.6341], ["O", 0.6532, 0.8111, 0.8571], ["O", 0.2274, 0.985, 0.8482], ["O", 0.9863, 0.8842, 0.7472], ["O", 0.9552, 0.6615, 0.9519], ["Zn", 0.5475, 0.7219, 0.5575], ["O", 0.974, 0.9377, 0.5211], ["O", 0.5571, 0.7352, 0.9625], ["Zn", 0.6925, 0.8487, 0.6876], ["Zn", 0.1547, 0.5826, 0.4775], ["Hf", 0.7945, 0.9163, 0.8416], ["Zn", 0.3646, 0.3875, 0.4744], ["Zn", 0.342, 0.9443, 0.8123], ["Hf", 0.0876, 0.8884, 0.867], ["O", 0.707, 0.3087, 0.7939], ["O", 0.9417, 0.9925, 0.4444], ["O", 0.6566, 0.9922, 0.726], ["Zn", 0.0783, 0.4098, 0.6847], ["Zn", 0.7438, 0.2065, 0.5933], ["O", 0.3925, 0.0387, 0.6054], ["O", 0.4471, 0.6208, 0.7349], ["O", 0.4057, 0.1127, 0.8242], ["Zn", 0.829, 0.4169, 0.7617], ["O", 0.6115, 0.3146, 0.623], ["Zn", 0.3923, 0.2122, 0.7803], ["Zn", 0.357, 0.0058, 0.6593], ["O", 0.7896, 0.3767, 0.8909], ["O", 0.8575, 0.5905, 0.8532], ["Zn", 0.9875, 0.741, 0.6269], ["Zn", 0.9291, 0.0928, 0.4913], ["O", 0.8789, 0.369, 0.4173], ["Zn", 0.9732, 0.029, 0.7745], ["Hf", 0.5571, 0.7851, 0.9029], ["Zn", 0.7311, 0.522, 0.5432], ["O", 0.6544, 0.9469, 0.6463], ["O", 0.2932, 0.508, 0.5054], ["N", 0.9167, 0.8205, 0.8805], ["Zn", 0.9432, 0.114, 0.8712], ["N", 0.124, 0.7559, 0.8232], ["O", 0.8914, 0.2819, 0.5912], ["Zn", 0.3895, 0.8991, 0.5203], ["O", 0.0267, 0.2441, 0.9524], ["O", 0.8833, 0.5479, 0.5688], ["O", 0.5968, 0.2041, 0.8802], ["Zn", 0.5021, 0.7084, 0.7911], ["O", 0.4954, 0.2771, 0.4911], ["N", 0.5753, 0.5773, 0.8136], ["Zn", 0.4442, 0.2401, 0.7059], ["O", 0.4805, 0.1301, 0.668], ["O", 0.4796, 0.1863, 0.9538], ["O", 0.4394, 0.7739, 0.6037], ["O", 0.3101, 0.5736, 0.6019], ["Zn", 0.4169, 0.0209, 0.9447], ["N", 0.0551, 0.2376, 0.6821], ["O", 0.4056, 0.3247, 0.5753], ["Zn", 0.2707, 0.7684, 0.5959], ["Zn", 0.1294, 0.2479, 0.4745], ["Zn", 0.9015, 0.9307, 0.9243], ["Zn", 0.6663, 0.6099, 0.9638], ["Zn", 0.0363, 0.2675, 0.8032], ["Zn", 0.0976, 0.603, 0.9269], ["Zn", 0.5217, 0.9215, 0.6085], ["Hf", 0.6523, 0.3946, 0.6746], ["O", 0.7314, 0.2344, 0.689], ["Zn", 0.1016, 0.8312, 0.5277], ["O", 0.4667, 0.759, 0.5101], ["O", 0.5291, 0.9583, 0.9105], ["O", 0.6914, 0.4612, 0.7318], ["O", 0.0369, 0.4887, 0.4515], ["Zn", 0.0918, 0.1613, 0.6359], ["O", 0.1155, 0.1308, 0.4156], ["Zn", 0.1506, 0.151, 0.9301]]}, "definitions": "The barrier for holes is the channel's valence edge less the insulator's, and that for electrons is the insulator's conduction edge less the channel's. By our own rule, the glass's valence edge passes over one filled level for every 20 anions, which in oxides usually puts it 0.2 to 0.7 eV under the highest, and with nitrogen can put it further. Its conduction edge passes over up to as many empty levels that are spread over fewer than ten atoms.", "run_times": ["r²SCAN and HSE06 on the channel's crystal in our DFT code (8 atoms): 44 s on 16 vCPUs (Intel Xeon).", "melt, quench and vibrations of the glass with PET-MAD, 6 runs (140 atoms): 2,527 to 3,465 s each on 4 vCPUs (AMD EPYC).", "r²SCAN relaxation of the glass in our DFT code, 6 runs (140 atoms): 494 to 1,724 s each on 16 vCPUs (AMD EPYC, Intel Xeon).", "levels of the glass in our DFT code, once with HSE06 and twice with dielectric-dependent PBE0, 6 runs (140 atoms): 813 to 2,065 s each on 16 vCPUs (AMD EPYC, Intel Xeon).", "melt and quench of the insulator on the channel with PET-MAD, 10 runs (273 atoms): 650 to 1,771 s each on 16 vCPUs (AMD EPYC, Intel Xeon).", "r²SCAN relaxation of the stack in our DFT code, 10 runs (273 atoms): 376 to 1,138 s each on 16 vCPUs (Intel Xeon)."]}